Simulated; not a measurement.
{"formula": "Ti4VIr5", "space_group": "Pmmm", "property": "magnetic moments under pressure", "method": {"name": "r²SCAN, from cells of slightly less and more volume with the shape and atoms relaxed, at 0 K", "program": "dft", "known_error": "In our tests of r²SCAN on three strongly magnetic metals, the net moment's fall with pressure was within 12% of the measured one in two of them, but three times too small in YFe₂, and in 29 crystals whose d ln m/d ln V was 1 or more, another meta-GGA found no magnetic order in half, and typically differed by a factor of two in the rest."}, "notes": ["The values leave out spin–orbit coupling.", "The remaining notes are on the crystal's structure and ground state.", "r²SCAN can give a metal moments that are too large, or that the real one lacks, and can choose the wrong order."], "caution": "Some of these results are doubtful; see the notes after them.", "structure": {"cell": {"a": 2.899, "b": 5.9, "c": 17.086}, "sites": [["Ti", "4u", 0, 0.2288, 0.1974], ["Ti", "4u", 0, 0.2601, 0.3984], ["V", "2m", 0, 0.2848, 0], ["Ir", "1d", 0.5, 0, 0.5], ["Ir", "1h", 0.5, 0.5, 0.5], ["Ir", "2s", 0.5, 0, 0.0846], ["Ir", "2s", 0.5, 0, 0.308], ["Ir", "2t", 0.5, 0.5, 0.1083], ["Ir", "2t", 0.5, 0.5, 0.2901]], "relaxed_in": "r²SCAN", "starting_structure": "a guess, made by putting other elements into a known structure and scaling its cell"}, "values": {"log_moment_slope_with_log_volume": 3.18, "hydrostatic_bulk_modulus_GPa": 248}, "ground_state": {"method": "r²SCAN", "program": "dft", "energy_above_hull_meV_per_atom": 46, "magnetic_order": "ferromagnetic", "kind_of_order_is_decided_in_this_method": false}, "notes_on_the_results": {"notes": ["With 2% less and more volume (steps of 0.02 in ln V), and the shape and atoms relaxed, in the same magnetic order, the pressure changes by +5.17 and −4.73 GPa, which is a bulk modulus of 248 GPa. Each 1% of volume changes a by 0.32%, b by 0.34% and c by 0.34%.", "The integral of the spin density's size, which is 0.15 μB per atom, changes by −7.15% when squeezed and by +5.56% when stretched, so d ln m/d ln V is 3.18. The net moment changes by −0.035 and +0.033 μB per formula unit.", "Its elastic constants didn't settle whether the structure is mechanically stable, and these results are for it with its symmetry kept.", "The remaining notes are on the crystal's structure and ground state.", "The crystal's relaxation began in space group P4/mmm with 10 atoms in the primitive cell, and didn't keep that symmetry.", "The magnetic order is undecided, since the lowest states are too close to rank with confidence."]}, "run_times": {"this_property": ["r²SCAN relaxation in a fixed cell, 6 runs (40 atoms, 144 k-points, spin-polarised): from 3.4 min (5 steps) to 9.6 min (4 steps) on 16 vCPUs, summing to 40 min."]}}